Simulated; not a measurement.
{"material": "amorphous SiO₂/largely crystalline HfO₂ with an oxide layer of 75% Sr and 25% V", "family": "dipole layers between amorphous silica and largely crystalline hafnia", "design": {"dopant": "V", "codopant": "Sr", "share": 75}, "added_cations_1e14_per_cm2": {"Sr": 5.44, "V": 1.81}, "method": "Learned potentials made this structure. NEP89 quenched the two films, and PET-MAD relaxed them, and then, with every mass set to 25 u, melted the middle of the stack at 5000 K, held it at 3200 K for 4.5 ps, cooled it to 1400 K in 9 ps and then to 100 K, and relaxed it. r²SCAN at 500 eV (PAW, Γ point, dipole correction) then relaxed it for up to 12 steps, towards 0.12 eV/Å. Atoms tagged 0 stayed where the potentials put them, and those tagged 2 moved as one body. The undoped stacks' and crystalline oxides' values were calculated beforehand in the DFT code, with the same PAW files. A threshold shift is the vacuum step of a blank, which is the same stack with a layer of HfO₂, less this stack's.", "check_against_measurements": "This method missed its check: for six elements, differences between mean shifts were 0.32 V off, where 0.25 was allowed and predicting no change gives 0.44. That supports a large change's direction, and not its size. The other quantities are unchecked. Measured with Sr alone, in other stacks: the most negative of five caps of unknown dose (Kirsch et al., Applied Physics Letters, 2008), whose shifts were 0.25 to 0.6 V in size (Sivasubramani et al., VLSI Symposium 2007). No measured shift was compared for V.", "limits": "There is no silicon channel, gate metal or fixed charge, and the layer was put at the interface by hand. The potentials have no explicit long-range electrostatics. PET-MAD's energies favour large dipoles more than r²SCAN's do, so it probably exaggerates differences between layers. The slab's free faces can set its gap. The melt's height is fixed by an assumed volume for each oxide, which the added thickness mostly repeats.", "note": "This is one small glass. Its step scatters from glass to glass by 0.6 to 1.2 V, depending on the layer, so only the mean of many is a prediction. A state's shares are as the DFT code divides it among the atoms, and another division would give other shares.", "zero_of_the_shifts": "The blank only adds HfO₂ to HfO₂, which should shift nothing, yet its vacuum step lies 0.26 ± 0.05 V from that of the stack with no layer, for an unknown cause. So the zero of these shifts is unsure by about that much, and those from the blank were mostly more negative than the measured ones.", "threshold_shift_of_all_cells_V": {"mean": -0.966, "standard_error": 0.083, "cells": 128, "mean_from_the_stack_with_no_layer": -0.702}, "r2SCAN": {"vacuum_step_hafnia_less_silica_eV": 0.061, "slab_gap_eV": 2.419, "highest_filled_state_shares": {"Si": 0.0, "O": 0.95, "Hf": 0.05, "Sr": 0.0, "V": 0.0}, "lowest_empty_state_shares": {"Si": 0.0, "O": 0.26, "Hf": 0.04, "Sr": 0.0, "V": 0.71}, "threshold_shift_V": -2.144, "largest_force_left_eV_per_angstrom": 0.102, "dopants": {"Sr": {"effective_coordination_number": 5.87, "oxygen_bond_angstrom": 2.577, "share_of_its_oxygens_on_Si": 0.65, "share_of_its_oxygens_on_Hf": 0.38}, "V": {"effective_coordination_number": 3.97, "oxygen_bond_angstrom": 1.722, "share_of_its_oxygens_on_Si": 0.22, "share_of_its_oxygens_on_Hf": 0.67}}, "Si_O_Si_bridges": 40, "oxygens_on_one_Si": 16, "O_O_bonds": 0}, "structure_from_the_learned_potentials": {"cell_angstrom": [10.5, 10.5, 29.0], "elements": "Si Si Si O O Si O Si O O O O O Si O Si O Si O O O Si O O Si O O O O O Si Si Si O Si Si O Si O O O O Si O Si O O O O O Si Si O O O Si Si O O O Si O O Si O O O O O O O O Hf O O O Hf O O O O O O O O O O O Hf Hf O O O O Hf O Hf Hf Hf Hf Hf O O O O Hf O Hf O Hf Hf O O O O Hf O O Hf O Hf Hf Hf O O Hf Hf O Hf Hf O O O O Hf O O O O O O O O O Sr O Sr Sr Sr Sr O O V O O O O O Sr V O O O", "tags": "1000001001111010101000100000111111001100000110100011111111101111011010001222122122122221111112211121212112121222112111222112211122122121112212211111111111111111111", "positions_angstrom": [[4.768, 5.992, 11.849], [4.351, 6.326, 8.787], [2.448, 8.462, 7.938], [2.838, 4.144, 6.098], [7.627, 9.33, 5.24], [5.653, 1.527, 7.688], [5.055, 0.842, 9.029], [7.677, 0.293, 5.935], [6.146, 0.677, 6.368], [1.704, 5.588, 12.677], [7.79, 7.867, 11.955], [4.142, 6.507, 10.424], [4.517, 7.239, 12.866], [7.079, 5.138, 6.041], [8.925, 1.235, 9.729], [1.261, 4.443, 6.348], [2.43, 4.574, 10.291], [0.442, 7.311, 6.289], [3.98, 9.816, 10.943], [1.574, 8.473, 6.555], [0.241, 3.421, 5.547], [9.214, 2.897, 5.863], [0.497, 1.792, 15.483], [8.537, 1.519, 5.204], [8.112, 7.9, 5.87], [5.745, 7.101, 8.629], [7.882, 7.853, 7.491], [10.353, 6.924, 7.74], [0.454, 3.052, 10.115], [8.783, 2.181, 12.379], [0.118, 7.308, 9.288], [9.222, 8.671, 11.674], [7.808, 6.27, 11.508], [0.24, 5.868, 10.014], [7.291, 6.694, 8.48], [4.309, 4.074, 6.777], [5.956, 8.35, 14.747], [9.28, 1.154, 11.299], [3.362, 9.729, 8.286], [4.557, 2.524, 7.089], [8.149, 4.062, 5.479], [8.451, 0.153, 7.353], [8.473, 1.536, 8.221], [9.665, 8.304, 10.143], [3.706, 0.155, 9.614], [7.405, 5.312, 7.632], [1.507, 8.2, 9.285], [3.285, 7.091, 7.852], [7.002, 2.208, 8.291], [9.685, 7.836, 5.436], [4.389, 7.908, 14.457], [4.986, 3.741, 16.849], [7.964, 6.334, 9.888], [4.098, 4.598, 12.295], [1.006, 4.522, 16.011], [0.104, 3.177, 16.238], [1.454, 1.997, 10.896], [0.414, 0.861, 11.445], [10.373, 8.412, 12.731], [4.376, 4.826, 8.211], [2.497, 4.425, 11.95], [6.335, 5.632, 11.808], [2.124, 2.823, 12.143], [0.99, 4.486, 9.559], [0.984, 4.418, 7.968], [2.534, 1.278, 9.914], [3.499, 9.2, 14.095], [9.368, 2.627, 7.461], [8.617, 10.194, 11.794], [7.318, 6.586, 5.306], [1.026, 5.926, 5.71], [5.529, 4.662, 5.851], [9.137, 6.395, 19.708], [3.807, 6.328, 21.973], [6.294, 1.082, 23.732], [3.807, 9.828, 21.975], [6.301, 2.818, 19.663], [6.336, 6.328, 21.776], [1.089, 6.324, 21.797], [5.198, 4.501, 20.153], [6.293, 4.58, 23.73], [3.494, 1.074, 23.793], [4.962, 2.605, 18.047], [8.734, 8.076, 23.796], [1.048, 4.575, 23.753], [6.294, 8.085, 23.726], [9.063, 2.821, 21.981], [3.453, 10.309, 18.318], [6.965, 9.252, 19.609], [7.314, 7.736, 16.131], [5.315, 8.072, 20.152], [6.772, 1.006, 14.011], [8.613, 9.602, 18.306], [6.336, 9.835, 21.772], [2.346, 6.325, 23.376], [7.499, 5.357, 19.236], [2.024, 6.388, 19.848], [7.944, 4.744, 17.201], [10.181, 1.073, 22.276], [8.883, 1.09, 18.449], [7.587, 9.826, 23.36], [7.548, 5.898, 15.497], [1.09, 9.826, 21.795], [9.003, 6.542, 17.608], [10.194, 4.676, 20.154], [2.345, 2.824, 23.376], [9.084, 3.712, 15.759], [10.178, 4.573, 22.278], [7.356, 0.89, 19.687], [7.586, 6.326, 23.363], [2.345, 9.825, 23.377], [9.063, 9.824, 21.979], [2.335, 1.167, 20.17], [0.128, 7.931, 20.005], [6.338, 2.824, 21.773], [1.087, 2.933, 19.593], [7.759, 2.946, 18.251], [1.06, 6.458, 18.124], [7.586, 2.822, 23.362], [3.494, 8.075, 23.792], [4.925, 4.578, 22.257], [2.479, 5.883, 16.652], [5.536, 6.307, 19.2], [1.091, 2.82, 21.794], [3.809, 2.827, 21.977], [10.448, 8.062, 17.203], [1.554, 9.712, 19.724], [6.468, 7.846, 17.929], [4.924, 8.079, 22.254], [4.926, 1.078, 22.256], [3.645, 6.263, 18.397], [1.05, 8.077, 23.753], [8.732, 4.572, 23.794], [2.322, 4.398, 19.864], [10.179, 8.076, 22.278], [10.362, 2.81, 17.853], [10.256, 1.135, 19.994], [1.179, 7.411, 15.814], [1.05, 1.077, 23.753], [8.736, 1.072, 23.795], [0.898, 9.713, 17.78], [9.064, 6.325, 21.984], [3.493, 4.577, 23.791], [8.045, 7.911, 20.386], [2.496, 0.285, 16.015], [6.044, 3.1, 15.714], [7.526, 3.789, 13.629], [10.362, 6.134, 14.156], [9.313, 0.377, 14.433], [2.258, 8.29, 12.015], [2.413, 2.255, 17.989], [5.887, 4.983, 17.397], [3.568, 1.35, 18.907], [3.842, 6.846, 15.492], [8.816, 5.448, 12.382], [9.08, 8.553, 15.693], [3.594, 4.181, 16.291], [5.06, 0.475, 16.084], [5.875, 9.737, 12.491], [6.396, 1.303, 15.643], [7.866, 0.895, 16.439], [4.935, 1.338, 20.134], [2.708, 8.246, 20.076]]}, "structure_after_r2SCAN": {"cell_angstrom": [10.5, 10.5, 29.0], "elements": "Si Si Si O O Si O Si O O O O O Si O Si O Si O O O Si O O Si O O O O O Si Si Si O Si Si O Si O O O O Si O Si O O O O O Si Si O O O Si Si O O O Si O O Si O O O O O O O O Hf O O O Hf O O O O O O O O O O O Hf Hf O O O O Hf O Hf Hf Hf Hf Hf O O O O Hf O Hf O Hf Hf O O O O Hf O O Hf O Hf Hf Hf O O Hf Hf O Hf Hf O O O O Hf O O O O O O O O O Sr O Sr Sr Sr Sr O O V O O O O O Sr V O O O", "tags": "1000001001111010101000100000111111001100000110100011111111101111011010001222122122122221111112211121212112121222112111222112211122122121112212211111111111111111111", "positions_angstrom": [[4.807, 5.876, 11.791], [4.351, 6.326, 8.787], [2.448, 8.462, 7.938], [2.838, 4.144, 6.098], [7.627, 9.33, 5.24], [5.653, 1.527, 7.688], [5.07, 0.821, 9.02], [7.677, 0.293, 5.935], [6.146, 0.677, 6.368], [1.786, 5.521, 12.638], [7.852, 7.75, 11.944], [4.129, 6.444, 10.407], [4.591, 7.112, 12.797], [7.079, 5.138, 6.041], [8.934, 1.199, 9.704], [1.261, 4.443, 6.348], [2.453, 4.492, 10.262], [0.442, 7.311, 6.289], [3.946, 9.776, 10.914], [1.574, 8.473, 6.555], [0.241, 3.421, 5.547], [9.214, 2.897, 5.863], [0.528, 1.559, 15.219], [8.537, 1.519, 5.204], [8.112, 7.9, 5.87], [5.745, 7.101, 8.629], [7.882, 7.853, 7.491], [10.353, 6.924, 7.74], [0.451, 3.021, 10.092], [8.883, 2.082, 12.348], [0.141, 7.288, 9.28], [9.251, 8.589, 11.617], [7.849, 6.168, 11.451], [0.293, 5.858, 10.018], [7.291, 6.694, 8.48], [4.309, 4.074, 6.777], [6.037, 8.219, 14.619], [9.324, 1.059, 11.257], [3.362, 9.729, 8.286], [4.557, 2.524, 7.089], [8.149, 4.062, 5.479], [8.451, 0.153, 7.353], [8.473, 1.536, 8.221], [9.648, 8.282, 10.068], [3.71, 0.146, 9.606], [7.405, 5.312, 7.632], [1.516, 8.19, 9.278], [3.285, 7.091, 7.852], [7.002, 2.208, 8.291], [9.685, 7.836, 5.436], [4.472, 7.769, 14.383], [4.992, 3.488, 16.589], [8.015, 6.313, 9.84], [4.156, 4.469, 12.221], [1.027, 4.281, 15.735], [0.128, 2.939, 15.973], [1.458, 1.952, 10.849], [0.457, 0.767, 11.346], [10.43, 8.336, 12.637], [4.376, 4.826, 8.211], [2.545, 4.335, 11.921], [6.369, 5.528, 11.676], [2.128, 2.752, 12.107], [1.002, 4.456, 9.561], [0.984, 4.418, 7.968], [2.563, 1.294, 9.857], [3.547, 9.031, 14.001], [9.368, 2.627, 7.461], [8.645, 10.103, 11.722], [7.318, 6.586, 5.306], [1.026, 5.926, 5.71], [5.529, 4.662, 5.851], [9.154, 6.104, 19.444], [3.826, 6.025, 21.678], [6.314, 0.778, 23.437], [3.826, 9.524, 21.68], [6.314, 2.516, 19.377], [6.356, 6.025, 21.48], [1.109, 6.021, 21.501], [5.225, 4.192, 19.86], [6.313, 4.276, 23.434], [3.514, 0.771, 23.498], [4.967, 2.324, 17.754], [8.753, 7.772, 23.5], [1.068, 4.271, 23.457], [6.313, 7.781, 23.43], [9.083, 2.518, 21.686], [3.489, 10.019, 18.039], [6.986, 8.954, 19.357], [7.412, 7.484, 15.942], [5.334, 7.789, 19.867], [6.796, 0.839, 13.759], [8.632, 9.304, 17.996], [6.355, 9.532, 21.476], [2.365, 6.022, 23.081], [7.53, 5.067, 18.967], [2.038, 6.071, 19.569], [7.954, 4.468, 16.952], [10.201, 0.77, 21.98], [8.906, 0.793, 18.185], [7.606, 9.523, 23.065], [7.539, 5.654, 15.248], [1.11, 9.523, 21.5], [9.03, 6.268, 17.328], [10.227, 4.386, 19.858], [2.365, 2.52, 23.08], [9.107, 3.473, 15.503], [10.198, 4.269, 21.983], [7.393, 0.59, 19.409], [7.606, 6.022, 23.067], [2.365, 9.522, 23.081], [9.082, 9.52, 21.684], [2.38, 0.875, 19.92], [0.152, 7.643, 19.65], [6.358, 2.521, 21.478], [1.111, 2.644, 19.312], [7.775, 2.66, 17.977], [1.085, 6.135, 17.84], [7.606, 2.519, 23.066], [3.513, 7.772, 23.497], [4.944, 4.274, 21.961], [2.53, 5.632, 16.399], [5.565, 6.012, 18.948], [1.11, 2.516, 21.498], [3.829, 2.523, 21.682], [10.51, 7.796, 16.997], [1.611, 9.414, 19.464], [6.51, 7.538, 17.694], [4.943, 7.776, 21.959], [4.946, 0.774, 21.96], [3.663, 5.954, 18.156], [1.069, 7.773, 23.458], [8.752, 4.269, 23.498], [2.361, 4.082, 19.6], [10.199, 7.772, 21.983], [10.38, 2.553, 17.576], [10.298, 0.842, 19.706], [1.268, 7.196, 15.594], [1.07, 0.774, 23.458], [8.756, 0.768, 23.499], [0.918, 9.48, 17.53], [9.083, 6.022, 21.688], [3.512, 4.274, 23.496], [8.083, 7.628, 20.127], [2.49, 0.066, 15.811], [6.068, 2.869, 15.458], [7.506, 3.636, 13.475], [10.339, 5.945, 14.06], [9.349, 0.132, 14.289], [2.301, 8.13, 12.013], [2.429, 1.96, 17.706], [5.899, 4.715, 17.153], [3.577, 1.058, 18.644], [3.957, 6.668, 15.38], [8.861, 5.278, 12.237], [9.179, 8.253, 15.439], [3.626, 3.939, 15.971], [5.065, 0.251, 15.804], [5.864, 9.578, 12.398], [6.406, 1.077, 15.394], [7.867, 0.63, 16.193], [4.968, 1.022, 19.83], [2.728, 7.928, 19.82]]}, "run_times": ["melt and quench of 2 cells with the learned potential PET-MAD, 64 runs (163 atoms): 2,560 to 5,248 s each on 4 vCPUs (AMD EPYC, Intel Xeon).", "r²SCAN relaxation, 128 runs (163 atoms): 107 to 1,574 s each on 16 vCPUs (AMD EPYC, Intel Xeon).", "HSE06 single point, 4 runs (163 atoms): 439 to 1,027 s each on 16 vCPUs (AMD EPYC, Intel Xeon)."]}